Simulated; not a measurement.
{"film": "amorphous Ga–Zn oxide (Ga:Zn = 1:1)", "defect": "one H in an oxygen vacancy", "series": "Single H atoms in oxygen vacancies in amorphous Ga–Zn oxide (Ga:Zn = 1:1), from site to site", "method": "Plane-wave PAW DFT in our DFT code, at the one k-point (¼, ¼, ¼) and at the film's own fixed lattice. r²SCAN found the structures, with the middle of a smooth cutoff at 330 eV in the searches and then at 540 eV. HSE06, DD-PBE0 and HISS are single points at those structures, at 510 eV. DD-PBE0 has 1/ε∞ = 0.306 of exact exchange, by the film's calculated ε∞, and HISS is a double range-separated hybrid. An even number of electrons was relaxed without spin, and then tested for a lower magnetic state in r²SCAN, but in the hybrids only at saddles with a narrow gap. \"HSE06, relaxed\" is no single point, but has each structure converged again in HSE06. At each charge DFT relaxed starting structures about the site, and for a full shell that stayed there a learned potential proposed more. The lowest form at the site was taken, which needn't be the lowest in the cell. Where hops were searched, it then settled, step by step, into any lower minimum that it reaches with its electrons kept, either over less than 0.2 eV or, if that minimum is no hop away, by a way no higher than its lowest hop. Values are for the settled form unless they say otherwise. Only forms with the H on metal were searched, and a hydroxyl beside trapped electrons may lie lower. Further electrons count as the defect's if a metal within 4.2 Å of the H has a good share of them, so their trap may be a new bond beside it. Some starts at −1 moved metals or an O by 1 to 3 Å to make room for one, and how fast such a form arises is unknown. The learned potential followed up only the first round of those starts, and only where that gave a new or lower form. A formation energy has the Fermi level at the conduction edge, counts O from ½O₂ and H from ½H₂ at rest, and has Kumagai and Oba's correction for a charge's images. A level (q/q′) is the Fermi level at which those charges tie. Levels are counted from the same method's conduction edge in the perfect cell, with its atoms at rest, so a negative one is in the gap and a positive one in the band. That edge is at Γ, from a 2×2×2 mesh. Electrons that spread over more than a quarter of the atoms are the band's, and give no value. Atoms' shares and charges, lengths and harmonic wavenumbers are r²SCAN's. A free energy adds the ideal gas and three modes for each atom that comes or goes, and no other change in the film's vibrations or edges. To see whether the glass itself had relaxed, each full shell's form was undone, with any missing O put back in the best of up to 25 holes. A form one hop away wasn't, and may include such a gain. It's the end of one of the lowest few hops, and others may end lower. In, Ga and Zn count as bonded to O within 2.65, 2.35 and 2.5 Å, and to H within 2.45, 2.2 and 2.25. A bond to O is broken or made if it passes that by 0.15 Å on both sides. Coordinates are in Å from the O, the vacant site, the H or the middle of two H.", "film's_making": "The film is modelled by 8 cubic, periodic and stoichiometric cells of 162 atoms, with no surface and no hydrogen of their own. A learned potential cooled each from a melt, at 10 K/ps from 1,900 to 700 K, at no pressure. r²SCAN relaxed the cells to zero pressure, though a cube keeps a shear stress of about 1 GPa, and aged them: it put a vacancy (neutral, and +2) or a proton at each O, or a hydride beside each metal atom, relaxed, undid that and relaxed again, and kept any form that was over 0.04 eV lower with no O–O or metal–metal bond. A wider search can still find lower ones. A sputtered or ALD film isn't made so, and its structure may differ.", "known_errors": "At 34 sites r²SCAN's search was repeated with twice the effort and another seed. Of their 60 forms, 49 kept their energy within 0.05 eV. Seven came out lower, by up to 0.4 eV (about 30% of r²SCAN's gap), and four higher, by up to 0.75. Forms in five compositions were relaxed again in cells eight times as large, in r²SCAN at the lower cutoff and with no new search. Some bare vacancies then gave their electrons to the band, and fell by 0.4 to 1.5 eV (30% of r²SCAN's gap or more), so the small cell can hold forms that a film wouldn't. They were all three neutral ones whose filled level lay within 0.3 eV of the conduction edge, three of 13 from there to 0.7, and seven of nine at +1 within 0.6, but none of 13 deeper forms. With electrons kept at the defect, 39 levels moved by 0.05 eV (root mean square; 4% of that gap), and 81 formation energies by 0.06, but 20 others, in which more than five atoms move over 0.5 Å, by 0.18 (15%). At the same structures, 16 r²SCAN levels differed in VASP by 0.04 eV, and 40 formation energies by 0.07 (root mean squares; 3 and 5% of the gap). From each method's conduction edge, 29 levels lay on average 0.57 eV higher in r²SCAN than in the RPA with G₀W₀'s edge, and 0.40 higher in HSE06 (19 and 14% of G₀W₀'s gap). DD-PBE0's and HISS's differed from the RPA's by 2 and 5% of it (root mean squares), though their gaps are 17% wider. Those tests were made before starts that rearrange the film were added at −1. With about twice the starts, that form's energy then stayed within 0.05 eV at 11 of 16 sites, fell at two, by up to 0.7 eV (about half of r²SCAN's gap), and rose at three, by up to 0.5. In cells eight times as large, 20 forms with two electrons trapped beside one H were relaxed again too. Five of the nine whose filled level lay over r²SCAN's conduction edge or within 0.3 eV of it gave them to the band, but none of 11 deeper ones. With their electrons kept, their levels moved by 0.05 eV (root mean square; 3% of r²SCAN's gap). ", "lab_check": "We found no measured thermodynamic level or formation energy of this defect in an amorphous film, so those and their trends with composition are unchecked. In crystalline ZnO, r²SCAN makes H on an O site a shallow donor, as is observed. Five of hydrogen's harmonic wavenumbers in crystalline ZnO and In₂O₃ were 5.3% from measured ones in r²SCAN (root mean square, with the stretches' anharmonicity taken out), which just misses our bar of 5%. This defect's two were 8% low and 5% high. HSE06's gap of amorphous InGaZnO₄ is 21% under measured ones, and DD-PBE0's and HISS's are 8 to 9% over.", "cell": {"atoms": "Ga36 Zn36 O90", "side_Å": 12.61, "film's_density_g/cm³": 5.17}, "site": "cell 1, site 151 (Ga2Zn2), an O that was chosen at random, apart from its cell's others", "that_O_in_the_perfect_film": {"its_metals_(and_how_many_O_each_has)": "Ga at 1.84 Å (4 O), Ga at 1.89 Å (4 O), Zn at 2.03 Å (4 O), Zn at 2.46 Å (4 O)", "Bader_charge_e": -1.33, "electron's_potential_energy_over_the_mean_at_O_eV": -0.32, "atoms_within_3.5_Å_xyz": "O 0.00 0.00 0.00; Ga -0.19 -1.78 -0.42; Ga -1.09 1.32 -0.80; Zn 1.70 0.68 -0.87; Zn -0.88 1.01 2.06; O 0.91 -2.41 0.90; O 0.30 2.04 -1.84; O -1.56 2.19 0.72; Zn 1.52 -0.98 2.25; O -2.42 0.37 -1.58; O 1.04 1.16 2.49; O 0.44 -2.35 -2.06; O -1.78 -2.54 -0.89; O 2.86 1.71 0.12; O 2.47 -0.42 -2.24; O -0.21 -1.22 3.13"}, "cell's_gap_eV": {"r²SCAN": 1.7, "HSE06": 2.92, "DD-PBE0": 4.19, "HISS": 3.87, "HSE06, relaxed": 2.95}, "calculated_static_permittivity_in_the_correction": 10.8, "charges": [{"charge": "+1", "starting_structures": "26", "hydrogen_is": "H on metal", "hydrogen": [{"nearest_O_Å": 2.598, "its_metals": "Ga at 1.63 Å (3 O), Zn at 1.83 Å (3 O)", "Bader_charge_e": -0.46}], "from_the_chosen_site_Å": 0.33, "film's_change": {"furthest_move": "Ga by 0.61 Å", "move_over_0.5_Å": "1 Ga and 1 O", "bonds_broken": "1 Zn–O", "bonds_made": "1 Ga–O"}, "atoms_within_3.5_Å_xyz": "H 0.00 0.00 0.00; Ga -0.30 -1.58 -0.23; Zn 1.51 0.80 -0.65; Ga -1.52 1.88 -0.81; O 0.71 -2.21 1.17; O 0.20 2.13 -1.54; O -2.44 0.35 -1.21; O 0.34 -2.28 -1.81; O -1.59 2.34 0.94; Zn -1.11 1.34 2.44; O 2.34 -0.32 -1.97; Zn 1.39 -0.91 2.59; O 0.83 1.28 2.76; O -1.87 -2.46 -0.61; O 2.69 1.72 0.43", "H's_wavenumbers_cm⁻¹": [1644, 866, 714], "formation_energy_eV": {"r²SCAN": 3.76, "HSE06": 3.91, "DD-PBE0": 4.5, "HISS": 4.55, "HSE06, relaxed": 3.92}, "of_which_the_images'_correction_in_r²SCAN_eV": 0.12, "a_lower_form_one_hop_away": {"hop": "from H on metal to a hydroxyl", "barrier_in_r²SCAN_eV": 1.73, "formation_energy_eV": {"r²SCAN": 3.66, "HSE06": 3.77, "DD-PBE0": 4.4, "HISS": 4.54, "HSE06, relaxed": 3.78}}, "to_add_for_a_free_energy_eV": {"for its O, against 0.2 bar of O₂": {"100 °C": -0.4}, "for its H, against 0.05 bar of H₂": {"100 °C": 0.32}, "note": "Those two gases can't be in equilibrium together. In H₂, water sets a far lower potential for O, which wasn't calculated."}}, {"charge": "0", "starting_structures": "11, of which 8 gave electrons to the conduction band", "hydrogen_is": "H on metal", "hydrogen": [{"nearest_O_Å": 2.629, "its_metals": "Ga at 1.73 Å (3 O), Zn at 1.84 Å (3 O)", "Bader_charge_e": -0.44}], "trapped_electrons": {"of_the_highest_filled_level": "Ga with 3 O has 15% (and gains 0.36 e), Zn with 3 O has 15% (and gains 0.22 e), Ga with 3 O has 9% (and gains 0.32 e)", "closest_of_those_metals": "Ga–Zn at 2.72 Å, against 2.87 in the perfect film"}, "from_the_chosen_site_Å": 1.37, "film's_change": {"furthest_move": "Ga by 0.26 Å"}, "trapped_electrons'_Kohn–Sham_level_eV": {"r²SCAN": -0.56, "HSE06": -1.27, "DD-PBE0": -2.4, "HISS": -1.89, "HSE06, relaxed": -1.15}, "formation_energy_eV": {"r²SCAN": 5.18, "HSE06": 5.15, "DD-PBE0": 5.27, "HISS": 5.59, "HSE06, relaxed": 5.15}}, {"charge": "−1", "starting_structures": "70, of which 29 gave electrons to the conduction band, 7 went to another place or bonding and 3 trapped their charge elsewhere in the film", "hydrogen_is": "H on metal", "hydrogen": [{"nearest_O_Å": 2.573, "its_metals": "Zn at 1.62 Å (3 O), Zn at 1.73 Å (4 O)", "Bader_charge_e": -0.44}], "trapped_electrons": {"of_the_highest_filled_level": "Ga with 3 O has 12% (and gains 0.62 e), Ga with 3 O has 11% (and gains 0.60 e), Zn with 3 O has 6% (and gains 0.17 e)", "closest_of_those_metals": "Ga–Ga at 2.46 Å, against 3.25 in the perfect film"}, "from_the_chosen_site_Å": 2.18, "film's_change": {"furthest_move": "O by 0.84 Å", "move_over_0.5_Å": "1 O, 1 Zn and 1 Ga", "bonds_broken": "1 Zn–O", "bonds_made": "1 Zn–O"}, "atoms_within_3.5_Å_xyz": "H 0.00 0.00 0.00; Zn -0.24 0.86 -1.35; Zn -0.55 -0.66 1.50; O -1.42 -2.12 0.33; O -1.06 1.50 1.94; O 1.27 -0.78 2.26; O 0.45 2.60 -0.79; O 2.57 -1.04 -0.61; O 0.41 -0.18 -2.85; Ga -2.41 -1.34 -1.03; Ga 2.71 -0.48 1.17; Zn 0.11 2.84 1.08; Zn 2.26 0.05 -2.26; Ga -3.08 1.02 -1.20", "H's_wavenumbers_cm⁻¹": [1778, 680, 631], "trapped_electrons'_Kohn–Sham_level_eV": {"r²SCAN": -0.93, "HSE06": -1.79, "DD-PBE0": -2.95, "HISS": -2.48, "HSE06, relaxed": -1.78}, "formation_energy_eV": {"r²SCAN": 4.55, "HSE06": 4.19, "DD-PBE0": 3.79, "HISS": 4.24, "HSE06, relaxed": 4.17}, "of_which_the_images'_correction_in_r²SCAN_eV": 0.08, "to_add_for_a_free_energy_eV": {"for its O, against 0.2 bar of O₂": {"100 °C": -0.4}, "for its H, against 0.05 bar of H₂": {"100 °C": 0.31}, "note": "Those two gases can't be in equilibrium together. In H₂, water sets a far lower potential for O, which wasn't calculated."}}], "level_(+1/−1)_from_the_conduction_edge_eV": {"r²SCAN": 0.39, "HSE06": 0.14, "DD-PBE0": -0.35, "HISS": -0.15, "HSE06, relaxed": 0.12}, "that_level_with_the_lower_forms_one_hop_away_eV": {"r²SCAN": 0.44, "HSE06": 0.21, "DD-PBE0": -0.31, "HISS": -0.15, "HSE06, relaxed": 0.19}, "stable_charge_at_the_conduction_edge,_before_any_hop": {"r²SCAN": "+1", "HSE06": "+1", "DD-PBE0": "−1", "HISS": "−1", "HSE06, relaxed": "+1"}, "those_methods_agree_on_it": false, "formation_energy_of_this_site's_vacancy_with_no_H,_before_any_settling_elsewhere,_by_charge_eV": {"+2": {"r²SCAN": 4.82, "HSE06": 5.26, "DD-PBE0": 6.45, "HISS": 6.46, "HSE06, relaxed": 5.29}, "0": {"r²SCAN": 3.88, "HSE06": 3.71, "DD-PBE0": 3.82, "HISS": 4.09, "HSE06, relaxed": 3.71}}, "energy_of_filling_it_from_H₂,_for_each_H,_with_electrons_at_the_conduction_edge_eV": {"from charge 0 to +1": {"r²SCAN": -0.12, "HSE06": 0.2, "DD-PBE0": 0.67, "HISS": 0.46, "HSE06, relaxed": 0.21}, "from charge +2 to +1": {"r²SCAN": -1.06, "HSE06": -1.35, "DD-PBE0": -1.96, "HISS": -1.91, "HSE06, relaxed": -1.37}}, "notes": ["At charge 0, in r²SCAN, the highest filled level lies over the conduction edge or within 0.6 eV of it, so in a larger cell the band may take its electrons.", "At charge 0, the program warns of unconfirmed_state in HSE06, DD-PBE0, HISS and relaxed HSE06.", "At charge −1, a start in which the vacancy or its H went to another place or bonding lay 0.1 eV lower in the search."], "note_on_the_runs": "A run of rough relaxations has up to four, with the time of all and the steps of the longest.", "run_times": ["rough r²SCAN relaxations of a search, in our DFT code, 48 runs (162 atoms): 52 to 2,413 s each on 4 vCPUs (AMD EPYC, Intel Xeon).", "relaxations with a learned potential, and not DFT, 2 runs (162 atoms): 6 s each on one shared H100.", "r²SCAN relaxation and single point, in our DFT code, 4 runs (162 atoms): 227 to 858 s each on 8 vCPUs (AMD EPYC, Intel Xeon).", "single points in HSE06, DD-PBE0, HISS, with the search for lower states, in our DFT code, 4 runs (162 atoms): 40 to 178 s each on one H100.", "HSE06 relaxation and single point, in our DFT code, 4 runs (162 atoms): 23 to 69 s each on one H100.", "r²SCAN force constants by finite differences, in our DFT code, 3 runs (162 atoms): 169 to 268 s each on 8 vCPUs (AMD EPYC, Intel Xeon).", "the molecule O₂ in each method, in our DFT code (2 atoms): 79 s on one H200.", "the molecule H₂ in each method, in our DFT code (2 atoms): 50 s on one H200.", "single points in r²SCAN, HSE06, DD-PBE0, HISS, with the search for lower states, in our DFT code (162 atoms): 133 s on one H100.", "single points in HSE06, with the search for lower states, in our DFT code (162 atoms): 36 s on one H100."]}